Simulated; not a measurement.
{"formula": "ScTiFeSi2", "space_group": "C2/m", "property": "orbital make-up of the electronic states", "method": {"name": "r²SCAN, with Löwdin's projections of the states", "program": "our DFT code", "known_error": "In our tests on 61 crystals, our DFT code and VASP agreed within 0.05 eV on a centre and 1 point on a share nine times in ten, but another choice of orbitals often changes a share by 10 to 60% of itself, and typically moves a centre by 0.1 eV, or by 0.3 for an early metal's d and 0.7 for a metal's p."}, "notes": ["Our DFT code projects the states on free atoms' orbitals, made orthogonal by Löwdin's method, and our own script averages over energy, so counts and shares are approximate.", "A shell's centre is the mean energy of the middle 80% of its filled states, over all its element's atoms, and its marks are the means around their 10% and 90% points. Its count includes its share of the bonds, so a formally empty shell has one too.", "Energies are from the Fermi level, and states are counted down to −12 eV, or −17 for Sc 3d, Ti 3d and Si 3p. A shell may have gaps between its marks, so its centre is a mean and needn't be a level. Weight in a distant band can pull a mark far out, and the centre too.", "Densities of states are of both spins, and are converged to about 5%, except beside narrow peaks and in dips. Those at the Fermi level are averaged over about 0.1 eV, so beside a steep edge they take in its tail.", "The rest of the states lies in shells that aren't named, such as most elements' outer s, or in no orbital, as between the atoms. Most metals' empty p shells aren't projected on, so their neighbours' counts and shares take in part of that weight.", "The d shell of Sc is wide enough to take in part of the neighbours' states, so its weight in the filled states and at the Fermi level can be too high.", "The remaining notes are on the crystal's structure and ground state.", "r²SCAN puts the magnetic metals Cr, Fe and Co too low in energy beside many of their compounds, so one that has been made can seem unstable, most of all where that element is among its competing phases.", "r²SCAN can give a metal moments that are too large, or that the real one lacks, and can choose the wrong order."], "values": {"filled_shells": {"Sc 3d": {"electrons_per_atom": 2.0, "centre_eV": -2.22, "lower_mark_eV": -6.4, "upper_mark_eV": -0.4}, "Ti 3d": {"electrons_per_atom": 2.9, "centre_eV": -1.47, "lower_mark_eV": -4.5, "upper_mark_eV": -0.2}, "Fe 3d": {"electrons_per_atom": 7.0, "centre_eV": -2.0, "lower_mark_eV": -3.9, "upper_mark_eV": -0.5}, "Si 3p": {"electrons_per_atom": 3.1, "centre_eV": -3.33, "lower_mark_eV": -6.2, "upper_mark_eV": -1.3}}, "states_at_the_fermi_level_per_eV_per_atom": 0.66, "mean_states_per_eV_per_atom_in_ranges_from_the_fermi_level": {"−1.5 to 0 eV": 0.84, "−0.3 to 0 eV": 0.69, "0 to 0.3 eV": 0.52, "0 to 1.5 eV": 0.64}, "shares_at_the_fermi_level_percent": {"Ti 3d": 37, "Fe 3d": 31, "Sc 3d": 17, "Si 3p": 8, "the rest": 7}, "states_at_the_fermi_level_per_eV_per_atom_of_its_element": {"Sc 3d": 0.56, "Ti 3d": 1.21, "Fe 3d": 1.03, "Si 3p": 0.13}}, "structure": {"cell": {"a": 9.524, "b": 3.915, "c": 9.31, "beta": 119.56}, "sites": [["Sc", "4i", 0.0061, 0, 0.1786], ["Ti", "4i", 0.1768, 0, 0.5982], ["Fe", "4i", 0.2795, 0, 0.1293], ["Si", "4i", 0.3495, 0, 0.9251], ["Si", "4i", 0.4795, 0, 0.6174]], "relaxed_in": "r²SCAN", "starting_structure": "a calculated one from the Open Quantum Materials Database"}, "ground_state": {"method": "r²SCAN", "program": "our DFT code", "energy_above_hull_meV_per_atom": 93, "magnetic_order": "antiferromagnetic"}, "notes_on_the_results": {"notes": ["Within 1.5 eV of the Fermi level the density of states, per eV and atom and averaged over about 0.1 eV, is highest (1.00) at −0.65 eV. Within 1.5 eV of the Fermi level it is lowest (0.42) at +0.30 eV."]}, "run_times": {"this_property": ["Our DFT code, r²SCAN single point with density of states (10 atoms, 10×10×10 k-mesh, 19×19×19 k-mesh for the density of states, spin-polarised): 6.9 min on 16 vCPUs (Intel Xeon)."]}}